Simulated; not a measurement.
{"formula": "Y8Ge5Se", "space_group": "I-4", "property": "magnetic ground state among collinear orders", "method": {"name": "r²SCAN", "program": "dft", "known_error": "On metals with no moment on V to Ni or in an f shell in our tests, it told rightly whether a magnet has a net moment or is an antiferromagnet in 4 of 7, gave moments to 7 of 18 that have no magnetic order, and made weak magnets' moments several times too large. Its competing phases and elements may have used any of our builds. Put on one zero, their energies agreed within 0.13 meV per atom in nine of ten, but about one magnetic run in fifty ended in another state."}, "notes": ["The moments are spins alone, and a site's is that within a sphere whose radius is about 0.4 of its atom's shortest bond.", "A label such as Y1 counts that element's sites, in the structure's order.", "The polarisation is averaged over about 0.1 eV."], "caution": "Some of these results are doubtful; see the notes after them.", "structure": {"cell": {"a": 8.809, "c": 8.838}, "sites": [["Y", "8g", 0.0665, 0.1811, 0.3084], ["Y", "8g", 0.0689, 0.3129, 0.9356], ["Ge", "2a", 0, 0, 0], ["Ge", "8g", 0.1274, 0.2501, 0.6223], ["Se", "2c", 0, 0.5, 0.25]], "relaxed_in": "r²SCAN", "starting_structure": "a calculated one from the Alexandria database"}, "values": {"magnetic_order": "ferromagnetic", "kind_of_order_is_decided_in_this_method": true, "net_moment_μB_per_formula_unit": 1.96, "magnetisation_T": 0.067, "site_moments_μB": {"Y1": 0.13, "Y2": 0.1, "Ge1": -0.04, "Ge2": -0.04}, "spin_polarisation_at_fermi_level_percent": 74, "list_of_orders": [{"order": "parallel spins", "energy_meV_per_magnetic_atom": 0}, {"order": "no moments", "energy_meV_per_magnetic_atom": 3.8}]}, "ground_state": {"method": "r²SCAN", "program": "dft", "energy_above_hull_meV_per_atom": 57}, "notes_on_the_results": {"notes": ["By their coarse meshes of k-points, the list's energies can be several meV off.", "The pairs that Se bridges at over 140° are Y–Se–Y at 5.74 Å (160°). DFT often gives a metal weak moments that the real one lacks, so this one's may not be real.", "This is the lowest state found from eight collinear starts. The list's distances and energies, per Y, are from rougher runs with fewer k-points, on the structure relaxed from parallel spins. With the full k-points, and relaxed only where that promised a gain, the best other state lies 5.1 meV per Y higher."]}}